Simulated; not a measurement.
{"material": "amorphous SiO₂/largely crystalline HfO₂ with an oxide layer of 50% Lu and 50% P", "family": "dipole layers between amorphous silica and largely crystalline hafnia", "design": {"dopant": "P", "codopant": "Lu", "share": 50}, "added_cations_1e14_per_cm2": {"Lu": 3.63, "P": 3.63}, "method": "Learned potentials made this structure. NEP89 quenched the two films, and PET-MAD relaxed them, and then, with every mass set to 25 u, melted the middle of the stack at 5000 K, held it at 3200 K for 4.5 ps, cooled it to 1400 K in 9 ps and then to 100 K, and relaxed it. r²SCAN at 500 eV (PAW, Γ point, dipole correction) then relaxed it for up to 12 steps, towards 0.12 eV/Å. Atoms tagged 0 stayed where the potentials put them, and those tagged 2 moved as one body. The undoped stacks' and crystalline oxides' values were calculated beforehand in the DFT code, with the same PAW files. A threshold shift is the vacuum step of a blank, which is the same stack with a layer of HfO₂, less this stack's. In trials with P alone, no chain of bonds joined the silica to the hafnia in 3 of 16 cells. The shift of such a cell is that of two separate faces with the oxide between them, and not of a bonded gate stack.", "check_against_measurements": "This method missed its check: for six elements, differences between mean shifts were 0.32 V off, where 0.25 was allowed and predicting no change gives 0.44. That supports a large change's direction, and not its size. The other quantities are unchecked. No measured shift was compared for Lu. No measured shift was compared for P.", "limits": "There is no silicon channel, gate metal or fixed charge, and the layer was put at the interface by hand. The potentials have no explicit long-range electrostatics. PET-MAD's energies favour large dipoles more than r²SCAN's do, so it probably exaggerates differences between layers. The slab's free faces can set its gap. The melt's height is fixed by an assumed volume for each oxide, which the added thickness mostly repeats.", "note": "This is one small glass. Its step scatters from glass to glass by 0.6 to 1.2 V, depending on the layer, so only the mean of many is a prediction. A state's shares are as the DFT code divides it among the atoms, and another division would give other shares.", "zero_of_the_shifts": "The blank only adds HfO₂ to HfO₂, which should shift nothing, yet its vacuum step lies 0.26 ± 0.05 V from that of the stack with no layer, for an unknown cause. So the zero of these shifts is unsure by about that much, and those from the blank were mostly more negative than the measured ones.", "threshold_shift_of_all_cells_V": {"mean": -0.295, "standard_error": 0.094, "cells": 126, "mean_from_the_stack_with_no_layer": -0.034}, "r2SCAN": {"vacuum_step_hafnia_less_silica_eV": -0.564, "slab_gap_eV": 3.948, "highest_filled_state_shares": {"O": 0.95, "Si": 0.0, "Hf": 0.05, "P": 0.0, "Lu": 0.0}, "lowest_empty_state_shares": {"O": 0.45, "Si": 0.0, "Hf": 0.54, "P": 0.0, "Lu": 0.0}, "threshold_shift_V": -0.538, "largest_force_left_eV_per_angstrom": 0.115, "dopants": {"Lu": {"effective_coordination_number": 4.78, "oxygen_bond_angstrom": 2.18, "share_of_its_oxygens_on_Si": 0.45, "share_of_its_oxygens_on_Hf": 0.3}, "P": {"effective_coordination_number": 3.93, "oxygen_bond_angstrom": 1.545, "share_of_its_oxygens_on_Si": 0.19, "share_of_its_oxygens_on_Hf": 0.44}}, "Si_O_Si_bridges": 42, "oxygens_on_one_Si": 12, "O_O_bonds": 0}, "structure_from_the_learned_potentials": {"cell_angstrom": [10.5, 10.5, 29.0], "elements": "O Si O Si O O Si Si O Si O Si O O O O Si O O O O Si Si O O O Si O O O O O Si O O O O Si O O O O Si O O Si Si Si O O O Si O O Si O O O O O O Si Si O O O O O Si Si Si Si O O O O O Hf O Hf O Hf O O O O Hf O O O Hf O O O Hf Hf O O O O O Hf O O O Hf O O O O O Hf Hf Hf Hf Hf Hf O O Hf O O O O Hf Hf O Hf O O Hf O Hf O O O O Hf Hf Hf O O O O P Lu P O O O P O O O O P Lu O Lu O O O O O Lu O O O", "tags": "110001111000001110101000011001101010100010010100000011001001111111111100121211121111221212211211111221221222122112122122212212122222111122121211111111111111111111111111", "positions_angstrom": [[5.624, 9.104, 12.228], [7.073, 2.343, 11.025], [5.775, 4.204, 5.266], [0.482, 7.724, 5.909], [7.397, 4.171, 7.276], [2.903, 3.557, 9.596], [6.808, 9.961, 11.415], [0.773, 9.074, 15.135], [6.675, 3.685, 11.903], [7.151, 4.893, 5.829], [1.87, 5.605, 8.145], [2.647, 4.184, 8.155], [4.549, 8.046, 6.167], [10.038, 4.964, 7.141], [6.868, 2.469, 9.414], [7.426, 5.238, 9.652], [6.396, 6.489, 9.561], [0.224, 9.252, 5.365], [7.551, 7.67, 9.448], [6.677, 8.81, 7.28], [6.414, 1.036, 11.708], [1.114, 0.074, 5.818], [10.056, 5.0, 5.51], [2.691, 8.866, 8.07], [0.391, 0.531, 7.186], [0.666, 3.2, 11.025], [2.258, 3.445, 11.049], [0.072, 7.45, 7.485], [1.223, 1.496, 5.036], [10.09, 6.012, 9.608], [0.62, 0.83, 12.425], [8.544, 4.627, 5.005], [2.569, 8.882, 9.663], [0.797, 4.043, 5.029], [2.82, 2.033, 11.647], [3.434, 2.932, 5.321], [6.857, 10.029, 9.763], [5.918, 7.465, 6.798], [4.088, 4.281, 7.42], [10.306, 6.548, 5.027], [3.38, 7.353, 12.361], [8.363, 1.619, 7.371], [0.286, 5.98, 8.165], [9.306, 3.575, 9.399], [2.669, 10.062, 5.871], [7.903, 4.429, 12.807], [9.507, 0.617, 7.993], [7.537, 9.067, 8.626], [5.611, 6.534, 8.091], [2.092, 7.518, 5.857], [8.942, 9.605, 8.098], [4.738, 3.371, 6.223], [8.712, 2.124, 11.469], [10.018, 1.118, 9.459], [7.131, 2.637, 7.761], [1.788, 3.089, 7.283], [8.298, 3.414, 13.98], [5.706, 2.26, 6.994], [6.842, 6.506, 5.861], [7.365, 5.884, 13.27], [8.161, 9.397, 12.045], [9.901, 2.426, 10.358], [4.069, 8.895, 11.921], [5.49, 6.441, 10.867], [2.65, 5.068, 11.574], [0.823, 6.611, 12.347], [2.075, 8.362, 15.869], [4.045, 8.945, 10.304], [2.027, 0.535, 11.765], [8.931, 4.994, 10.092], [1.808, 2.898, 5.645], [3.081, 8.616, 6.505], [10.464, 7.927, 18.882], [2.032, 9.124, 23.991], [3.755, 8.803, 19.351], [5.532, 9.122, 23.987], [5.484, 5.7, 20.201], [9.226, 7.8, 20.289], [9.122, 10.291, 20.371], [3.783, 2.725, 23.553], [1.891, 0.205, 20.336], [3.674, 0.411, 19.464], [7.934, 10.113, 18.107], [10.135, 8.562, 16.289], [3.785, 4.194, 22.162], [7.284, 4.193, 22.171], [3.762, 8.445, 17.25], [2.041, 6.681, 23.935], [2.512, 5.278, 20.161], [0.282, 4.197, 22.174], [7.282, 2.72, 23.557], [0.234, 0.726, 17.885], [5.552, 0.347, 20.217], [9.032, 6.68, 23.942], [3.806, 6.786, 19.837], [7.378, 0.894, 19.509], [3.419, 10.412, 17.476], [5.525, 8.833, 16.314], [2.511, 6.931, 18.021], [2.036, 3.873, 23.983], [7.286, 1.468, 21.971], [0.17, 1.221, 19.848], [3.79, 6.722, 21.977], [0.275, 1.471, 21.976], [9.069, 5.644, 20.299], [5.535, 5.312, 22.459], [0.28, 9.443, 22.177], [7.285, 6.721, 21.98], [4.061, 4.648, 14.375], [3.781, 9.442, 22.17], [9.03, 3.872, 23.991], [2.295, 4.078, 18.54], [0.717, 6.993, 17.28], [3.784, 7.974, 23.563], [9.301, 10.356, 16.826], [0.282, 7.976, 23.57], [9.032, 5.312, 22.466], [8.854, 2.332, 19.676], [5.534, 1.428, 23.923], [7.282, 7.973, 23.567], [3.781, 1.468, 21.971], [7.631, 7.69, 19.266], [7.284, 9.44, 22.172], [5.534, 6.678, 23.936], [7.513, 2.975, 16.468], [0.281, 2.724, 23.561], [3.764, 4.444, 16.966], [5.533, 0.056, 22.454], [0.284, 6.723, 21.985], [9.03, 9.124, 23.995], [2.031, 0.06, 22.46], [5.53, 3.87, 23.983], [6.662, 6.188, 18.525], [4.895, 6.915, 18.073], [7.649, 4.473, 18.054], [9.502, 3.688, 16.674], [2.03, 1.432, 23.927], [9.031, 0.06, 22.46], [9.462, 4.187, 19.016], [2.035, 5.313, 22.461], [5.417, 7.223, 14.507], [9.028, 1.43, 23.934], [0.479, 5.277, 18.272], [0.729, 3.115, 19.497], [2.103, 6.595, 11.649], [8.793, 7.83, 13.22], [0.294, 4.016, 15.855], [0.117, 8.633, 13.775], [2.037, 7.376, 10.268], [5.829, 3.668, 15.754], [6.398, 7.803, 15.539], [1.394, 3.393, 16.754], [1.82, 10.173, 10.322], [3.674, 2.406, 15.476], [8.541, 1.277, 15.63], [4.271, 3.809, 15.641], [9.696, 1.687, 13.754], [7.6, 8.488, 14.852], [2.195, 1.36, 16.54], [6.971, 6.747, 16.506], [0.405, 3.22, 14.566], [0.436, 5.528, 15.696], [3.051, 2.196, 18.624], [0.735, 0.206, 15.302], [5.202, 5.849, 12.946], [3.085, 10.023, 12.558], [6.786, 1.942, 17.918], [9.055, 4.866, 11.711]]}, "structure_after_r2SCAN": {"cell_angstrom": [10.5, 10.5, 29.0], "elements": "O Si O Si O O Si Si O Si O Si O O O O Si O O O O Si Si O O O Si O O O O O Si O O O O Si O O O O Si O O Si Si Si O O O Si O O Si O O O O O O Si Si O O O O O Si Si Si Si O O O O O Hf O Hf O Hf O O O O Hf O O O Hf O O O Hf Hf O O O O O Hf O O O Hf O O O O O Hf Hf Hf Hf Hf Hf O O Hf O O O O Hf Hf O Hf O O Hf O Hf O O O O Hf Hf Hf O O O O P Lu P O O O P O O O O P Lu O Lu O O O O O Lu O O O", "tags": "110001111000001110101000011001101010100010010100000011001001111111111100121211121111221212211211111221221222122112122122212212122222111122121211111111111111111111111111", "positions_angstrom": [[5.621, 9.154, 12.213], [7.122, 2.36, 11.02], [5.775, 4.204, 5.266], [0.482, 7.724, 5.909], [7.397, 4.171, 7.276], [2.969, 3.627, 9.604], [6.83, 9.959, 11.361], [1.053, 9.368, 14.724], [6.73, 3.702, 11.881], [7.151, 4.893, 5.829], [1.87, 5.605, 8.145], [2.647, 4.184, 8.155], [4.549, 8.046, 6.167], [10.038, 4.964, 7.141], [6.88, 2.469, 9.41], [7.426, 5.237, 9.641], [6.411, 6.5, 9.542], [0.224, 9.252, 5.365], [7.581, 7.66, 9.417], [6.677, 8.81, 7.28], [6.493, 1.036, 11.694], [1.114, 0.074, 5.818], [10.056, 5.0, 5.51], [2.691, 8.866, 8.07], [0.391, 0.531, 7.186], [0.701, 3.348, 10.915], [2.284, 3.587, 11.043], [0.072, 7.45, 7.485], [1.223, 1.496, 5.036], [10.086, 6.022, 9.598], [0.586, 1.021, 12.072], [8.544, 4.627, 5.005], [2.588, 8.967, 9.642], [0.797, 4.043, 5.029], [2.858, 2.187, 11.66], [3.434, 2.932, 5.321], [6.787, 10.026, 9.71], [5.918, 7.465, 6.798], [4.088, 4.281, 7.42], [10.306, 6.548, 5.027], [3.322, 7.495, 12.362], [8.363, 1.619, 7.371], [0.286, 5.98, 8.165], [9.308, 3.557, 9.387], [2.669, 10.062, 5.871], [7.909, 4.536, 12.743], [9.507, 0.617, 7.993], [7.537, 9.067, 8.626], [5.611, 6.534, 8.091], [2.092, 7.518, 5.857], [8.942, 9.605, 8.098], [4.738, 3.371, 6.223], [8.761, 2.174, 11.46], [10.023, 1.121, 9.445], [7.131, 2.637, 7.761], [1.788, 3.089, 7.283], [8.386, 3.579, 13.936], [5.706, 2.26, 6.994], [6.842, 6.506, 5.861], [7.421, 6.01, 13.162], [8.22, 9.34, 11.815], [9.971, 2.426, 10.355], [4.058, 9.011, 11.891], [5.487, 6.51, 10.828], [2.601, 5.216, 11.524], [0.758, 6.688, 12.315], [2.374, 8.678, 15.433], [4.06, 8.985, 10.282], [2.071, 0.694, 11.62], [8.938, 4.983, 10.057], [1.808, 2.898, 5.645], [3.081, 8.616, 6.505], [10.791, 8.251, 18.443], [2.279, 9.43, 23.573], [3.998, 9.066, 18.936], [5.779, 9.428, 23.569], [5.743, 5.964, 19.846], [9.609, 8.143, 19.904], [9.42, 10.585, 19.965], [4.03, 3.03, 23.135], [2.135, 0.471, 19.935], [3.925, 0.656, 19.071], [8.191, 10.401, 17.756], [10.421, 8.792, 15.843], [4.032, 4.5, 21.744], [7.531, 4.498, 21.753], [4.124, 8.716, 16.828], [2.288, 6.987, 23.518], [2.75, 5.587, 19.764], [0.529, 4.503, 21.757], [7.529, 3.026, 23.14], [0.534, 0.969, 17.509], [5.796, 0.626, 19.825], [9.279, 6.986, 23.525], [4.084, 7.067, 19.42], [7.609, 1.201, 19.114], [3.71, 10.66, 17.076], [5.986, 9.234, 16.122], [2.862, 7.175, 17.547], [2.283, 4.178, 23.565], [7.533, 1.773, 21.554], [0.434, 1.514, 19.453], [4.037, 7.028, 21.559], [0.522, 1.777, 21.559], [9.321, 5.958, 19.863], [5.782, 5.617, 22.041], [0.527, 9.748, 21.76], [7.532, 7.026, 21.563], [4.103, 4.894, 14.198], [4.028, 9.748, 21.753], [9.277, 4.177, 23.573], [2.542, 4.35, 18.182], [1.049, 7.274, 16.86], [4.031, 8.279, 23.146], [9.584, 10.555, 16.516], [0.529, 8.281, 23.153], [9.279, 5.618, 22.049], [9.115, 2.618, 19.235], [5.78, 1.734, 23.505], [7.529, 8.278, 23.149], [4.028, 1.773, 21.554], [7.965, 8.057, 18.974], [7.531, 9.745, 21.755], [5.781, 6.984, 23.519], [7.748, 3.279, 16.137], [0.528, 3.03, 23.143], [4.084, 4.655, 16.758], [5.78, 0.362, 22.036], [0.531, 7.029, 21.568], [9.277, 9.429, 23.577], [2.278, 0.365, 22.042], [5.777, 4.176, 23.566], [7.02, 6.503, 18.291], [5.272, 7.237, 17.743], [7.91, 4.761, 17.681], [9.795, 3.936, 16.337], [2.278, 1.738, 23.51], [9.278, 0.366, 22.043], [9.735, 4.48, 18.608], [2.282, 5.619, 22.043], [5.557, 7.462, 14.579], [9.275, 1.735, 23.516], [0.763, 5.59, 17.871], [0.972, 3.411, 19.097], [2.063, 6.715, 11.644], [9.147, 7.879, 12.95], [0.546, 4.309, 15.474], [0.395, 8.974, 13.347], [1.967, 7.52, 10.285], [6.075, 4.023, 15.374], [6.733, 8.103, 15.368], [1.704, 3.721, 16.316], [1.925, 10.344, 10.185], [3.998, 2.618, 15.237], [8.782, 1.486, 15.414], [4.516, 4.04, 15.405], [9.868, 1.907, 13.59], [7.856, 8.67, 14.487], [2.434, 1.607, 16.241], [7.408, 7.09, 16.307], [0.59, 3.532, 14.167], [0.64, 5.824, 15.289], [3.234, 2.42, 18.246], [0.964, 0.503, 14.916], [5.288, 6.153, 12.95], [3.086, 10.18, 12.471], [6.955, 2.23, 17.555], [9.091, 4.912, 11.67]]}, "run_times": ["melt and quench of 2 cells with the learned potential PET-MAD, 64 runs (168 atoms): 2,691 to 5,800 s each on 4 vCPUs (AMD EPYC, Intel Xeon).", "r²SCAN relaxation, 128 runs (168 atoms): 142 to 1,393 s each on 16 vCPUs (AMD EPYC, Intel Xeon).", "HSE06 single point, 4 runs (168 atoms): 432 to 876 s each on 16 vCPUs (AMD EPYC, Intel Xeon)."]}